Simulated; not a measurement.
{"formula": "C15H18O4S", "space_group": "P-1", "property": "relaxed structure and formation energy", "method": {"name": "r²SCAN+rVV10", "program": "dft", "known_error": "On molecular and organic crystals with hydrogen in our tests, none with a Hubbard U, it put 14 formation energies 0.1 eV per atom below their measured enthalpies, and made volumes 5% too small, on average. Its competing phases and elements may have used any of our builds. Put on one zero, their energies agreed within 0.13 meV per atom in nine of ten, but about one magnetic run in fifty ended in another state."}, "notes": ["The hull is built from a list of measured and predicted phases of these elements, in the same method. Most of those were relaxed by a learned potential and then loosely by DFT, which in a few left the potential's cell as it was.", "The formation energy leaves out zero-point energy, which matters with so much hydrogen.", "The cohesive energy is relative to free atoms, and not to free molecules.", "An organic compound can lie far above the hull and still keep, since its bonds change only over high barriers.", "The groups are judged by their atoms' distances, and leave out bonds to metals.", "A label such as C1 counts that element's sites, in the structure's order.", "The formation energy is relative to graphite, H₂ molecules, O₂ molecules and orthorhombic S₈.", "Our list of phases has no other structure of this formula, so none was compared.", "In a crystal of molecules, the gap in r²SCAN+rVV10 was typically 35 to 45% narrower than by G₀W₀ in our tests."], "values": {"formation_energy_eV_per_atom": -0.244, "energy_above_hull_meV_per_atom": 178, "cohesive_energy_eV_per_atom": 4.77, "band_gap_eV": 3.88, "gap_is_direct": false, "least_direct_gap_eV": 3.9, "density_g_per_cm3": 1.44, "volume_Å3_per_atom": 8.93, "magnetic_order": "none", "covalent_groups_of_non_metals_per_formula_unit": {"C15H18O4S": 1}, "dimensions_of_bonding": 0, "is_polar": false, "nearest_neighbours_Å": {"C–H": 1.08, "C–O": 1.21, "C–C": 1.36, "O–S": 1.5}, "neighbours": {"C1": "3 H at 1.09 Å and 1 S at 1.80 Å", "C2 and C6": "3 C at 1.39 to 1.50 Å", "C3, C4 and C7": "1 H at 1.08 to 1.09 Å and 2 C at 1.38 to 1.41 Å (C–C–C 116 to 122°)", "C5, C12 and C13": "3 H at 1.09 Å and 1 C at 1.50 to 1.51 Å", "C8 and C10": "1 O at 1.36 to 1.37 Å and 2 C at 1.36 to 1.48 Å", "C9": "2 C at 1.36 and 1.44 Å (107° apart) and 1 S at 1.76 Å", "C11": "2 O at 1.21 and 1.33 Å (125° apart) and 1 C at 1.52 Å", "C14": "1 H at 1.09 Å, 1 O at 1.48 Å and 2 C at 1.51 Å", "C15": "2 H at 1.09 and 1.10 Å (107° apart) and 2 C at 1.48 and 1.52 Å (C–C–C 114°)", "H1, H2, H3, H4, H5, H6, H7, H8, H9, H10, H11, H12, H13, H14, H15, H16, H17 and H18": "1 C at 1.08 to 1.10 Å", "O1": "1 C at 1.21 Å", "O2": "1 S at 1.50 Å", "O3 and O4": "2 C at 1.33 to 1.48 Å (107 to 117° apart)", "S": "1 O at 1.50 Å and 2 C at 1.76 and 1.80 Å"}, "lowest_mixture_of_other_formulas": [{"formula": "CH4", "space_group": "I-43m", "share_of_atoms": 0.329, "formation_energy_eV_per_atom": -0.258, "structure_is_from": "the Materials Project"}, {"formula": "C", "share_of_atoms": 0.329}, {"formula": "H2O", "space_group": "R-3", "share_of_atoms": 0.316, "formation_energy_eV_per_atom": -1.067, "structure_is_from": "the Materials Project"}, {"formula": "S", "share_of_atoms": 0.026}], "energy_above_that_mixture_meV_per_atom": 178}, "structure": {"cell": {"a": 8.111, "b": 9.47, "c": 10.32, "alpha": 72.41, "beta": 76.18, "gamma": 64.88}, "sites": [["C", "2i", -0.0012, 0.2918, 0.0582], ["C", "2i", 0.0284, 0.2028, 0.611], ["C", "2i", 0.0295, 0.9003, 0.2781], ["C", "2i", 0.044, 0.7466, 0.5137], ["C", "2i", 0.167, 0.2624, 0.6235], ["C", "2i", 0.1588, 0.9529, 0.2945], ["C", "2i", 0.1728, 0.797, 0.5319], ["C", "2i", 0.226, 0.9001, 0.4206], ["C", "2i", 0.2513, 0.0567, 0.2108], ["C", "2i", 0.3635, 0.0593, 0.2889], ["C", "2i", 0.3898, 0.325, 0.2483], ["C", "2i", 0.4164, 0.6461, 0.0922], ["C", "2i", 0.4253, 0.4087, 0.7074], ["C", "2i", 0.4362, 0.5617, 0.2405], ["C", "2i", 0.4878, 0.1453, 0.2613], ["H", "2i", 0.0172, 0.6331, 0.8741], ["H", "2i", 0.0241, 0.0639, 0.8187], ["H", "2i", -0.0054, 0.6681, 0.5989], ["H", "2i", 0.0345, 0.6358, 0.0437], ["H", "2i", 0.0849, 0.7803, 0.8993], ["H", "2i", 0.109, 0.3929, 0.6077], ["H", "2i", 0.2132, 0.2103, 0.7244], ["H", "2i", 0.2283, 0.7585, 0.6278], ["H", "2i", 0.2873, 0.2317, 0.5464], ["H", "2i", 0.2893, 0.456, 0.7646], ["H", "2i", 0.3034, 0.5947, 0.3043], ["H", "2i", 0.3241, 0.6174, 0.053], ["H", "2i", 0.3614, 0.7755, 0.0819], ["H", "2i", 0.4159, 0.4634, 0.5987], ["H", "2i", 0.4222, 0.9053, 0.6589], ["H", "2i", 0.4232, 0.8729, 0.8356], ["H", "2i", 0.4646, 0.28, 0.7235], ["H", "2i", 0.4493, 0.3878, 0.9696], ["O", "2i", 0.2305, 0.4019, 0.2303], ["O", "2i", 0.2511, 0.0488, 0.9576], ["O", "2i", 0.3498, 0.9652, 0.4173], ["O", "2i", 0.4936, 0.6132, 0.7443], ["S", "2i", 0.2379, 0.1616, 0.0388]], "relaxed_in": "r²SCAN+rVV10", "before_relaxation": {"source": "a measured one from the Crystallography Open Database", "space_group": "P-1", "cell": {"a": 8.183, "b": 9.703, "c": 10.655, "alpha": 73.06, "beta": 77.46, "gamma": 66.42}, "sites": [["C", "2i", 0.0114, 0.2722, 0.0561], ["C", "2i", 0.0194, 0.2036, 0.6155], ["C", "2i", 0.0364, 0.8952, 0.2771], ["C", "2i", 0.0499, 0.7553, 0.5052], ["C", "2i", 0.1531, 0.2688, 0.6281], ["C", "2i", 0.1619, 0.9517, 0.292], ["C", "2i", 0.1736, 0.8097, 0.5225], ["C", "2i", 0.226, 0.9077, 0.414], ["C", "2i", 0.2543, 0.0522, 0.209], ["C", "2i", 0.3622, 0.061, 0.2835], ["C", "2i", 0.3915, 0.3183, 0.2483], ["C", "2i", 0.4158, 0.6356, 0.1023], ["C", "2i", 0.4238, 0.4238, 0.7037], ["C", "2i", 0.4392, 0.5491, 0.243], ["C", "2i", 0.4868, 0.1466, 0.2558], ["H", "2i", 0.0074, 0.6668, 0.8818], ["H", "2i", 0.0087, 0.0767, 0.8033], ["H", "2i", 0.0109, 0.6888, 0.5761], ["H", "2i", 0.0186, 0.6608, 0.0284], ["H", "2i", 0.0633, 0.7888, 0.9135], ["H", "2i", 0.0934, 0.3768, 0.6269], ["H", "2i", 0.2041, 0.2154, 0.7098], ["H", "2i", 0.2189, 0.7818, 0.6027], ["H", "2i", 0.2467, 0.2557, 0.5557], ["H", "2i", 0.3093, 0.4593, 0.7547], ["H", "2i", 0.3239, 0.5791, 0.2982], ["H", "2i", 0.3323, 0.6104, 0.0707], ["H", "2i", 0.3708, 0.7446, 0.0974], ["H", "2i", 0.415, 0.4794, 0.6132], ["H", "2i", 0.4343, 0.8971, 0.6753], ["H", "2i", 0.4393, 0.8679, 0.8272], ["H", "2i", 0.4593, 0.3154, 0.709], ["H", "2i", 0.4706, 0.3929, 0.9512], ["O", "2i", 0.235, 0.3886, 0.2375], ["O", "2i", 0.2528, 0.0359, 0.9672], ["O", "2i", 0.3483, 0.9748, 0.4098], ["O", "2i", 0.4922, 0.6189, 0.7484], ["S", "2i", 0.242, 0.1476, 0.0415]]}}, "measured": ["Measured at 298 K: a = 8.183 Å, b = 9.703 Å, c = 10.655 Å, α = 73.06°, β = 77.46° and γ = 66.42° (Choi et al., Acta Crystallographica E, 2008; COD 2219843). The relaxed volume is 7.9% smaller. In the measured cell, the relaxed fractional coordinates put every atom but H within 0.19 Å of its measured place, and every H within 0.34 Å. A measured place of H is often rough, above all where it was found with X-rays, which hardly see H and put it too near the atom that it is bonded to."], "notes_on_the_results": {"notes": ["DFT reaches this structure both by itself and after a learned potential has taken the relaxation's first steps. No distortion of lower symmetry was looked for, except any that an order of spins or orbitals brings, so the crystal may be unstable against one.", "Its volume ends 8% smaller than in the measured structure from which it began. The calculation leaves out thermal and zero-point expansion.", "The strongest bonds, judged by their lengths, form separate C₁₅H₁₈O₄S groups, and the shortest contact between those is H–O at 2.18 Å. Between atoms other than H it is C–O at 3.14 Å.", "No moments survive from a start with parallel spins.", "The band gap is indirect, from the zone-boundary point k = (0, 0, 0.5) to a point near k = (0.13, 0.41, −0.29). At their nearest, the two edges' k-points lie 0.28 Å⁻¹ apart. The least direct gap lies at a point near k = (0.08, 0.32, −0.39). Here k is in the reciprocal axes of the conventional cell."]}, "run_times": {"relaxation_and_ground_state": ["The learned potential PET-MAD, first guess at the structure, which DFT may not use (76 atoms): 35 s on 4 vCPUs (Intel Xeon).", "r²SCAN+rVV10 single point, 2 runs (76 atoms, 18 k-points, spin-polarised): 16 to 29 s each on 16 vCPUs (Intel Xeon).", "r²SCAN+rVV10 relaxation, 3 runs (76 atoms): from 52 s (12 k-points, 13 steps) to 75 s (18 k-points, 14 steps) on 16 vCPUs (Intel Xeon), summing to 3.1 min.", "r²SCAN+rVV10 single point with band energies, 3 runs (76 atoms, 18 k-points): from 21 s (bands at 30 k-points) to 51 s (bands at 69 k-points) on 16 vCPUs (Intel Xeon), summing to 97 s.", "Together these used 90 vCPU-minutes."]}}